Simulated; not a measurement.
{"formula": "AgCd2GaS4", "space_group": "Pmn2_1", "property": "relaxed structure and ground state", "method": {"name": "r²SCAN0", "program": "dft", "in_general": "The crystal is relaxed with density functional theory in a plane-wave PAW code, using r²SCAN0, a hybrid of r²SCAN with a quarter of exact exchange, with spin. DFT starts from a learned potential's guess (PET-MAD or PET-OMat) where that lies near the starting structure, and from the starting structure too where the guess goes far. A few collinear magnetic orders are tried wherever a moment survives, and the relaxation keeps the starting symmetry unless such an order lowers it. All this is at 0 K, for perfectly ordered crystals, without zero-point energy, spin–orbit coupling, a Hubbard U or long-range dispersion forces. Here r²SCAN relaxes each crystal first and searches its magnetic orders. r²SCAN0 then relaxes it again on a coarser k-mesh, and its energy is corrected to the usual mesh by the change that r²SCAN shows between the two. In HSE06, where we tested it, that leaves an error of about 2 meV per atom in an insulator, and up to 20 in a metal. Where both functionals give a crystal no moments and a gap of over 0.15 eV, and r²SCAN shows that the coarser mesh displaces its structure, that is corrected in the same way.", "caveats": ["r²SCAN0 is meant for wide gaps. In our tests, those that it put under 5 eV were 0.8 eV too wide on average."]}, "values": {"volume_Å3_per_atom": 23.34, "density_g_per_cm3": 4.72, "formation_energy_eV_per_atom": -0.811, "band_gap_eV": 3.22, "least_direct_gap_eV": 3.22, "magnetic_order": "none"}, "structure": {"cell": {"a": 8.182, "b": 6.905, "c": 6.611}, "sites": [["Ag", "2a", 0, 0.1598, 0], ["Cd", "4b", 0.2472, 0.3242, 0.4963], ["Ga", "2a", 0, 0.8224, 0.4997], ["S", "2a", 0, 0.1339, 0.6117], ["S", "2a", 0, 0.8174, 0.1562], ["S", "4b", 0.2306, 0.6746, 0.6131]], "relaxed_in": "r²SCAN0", "starting_structure": "a measured one from the Crystallography Open Database", "before_relaxation": {"space_group": "Pmn2_1", "cell": {"a": 8.139, "b": 6.939, "c": 6.601}, "sites": [["Ag", "2a", 0, 0.161, 0], ["Cd", "4b", 0.2477, 0.3264, 0.4972], ["Ga", "2a", 0, 0.8257, 0.5002], ["S", "2a", 0, 0.1394, 0.6132], ["S", "2a", 0, 0.8222, 0.1461], ["S", "4b", 0.2357, 0.6725, 0.6132]]}}, "measured": ["Measured at an unlisted temperature: a = 8.139 Å, b = 6.939 Å and c = 6.601 Å (Pervukhina et al., Acta Crystallographica E, 2005; COD 2205826). The relaxed volume is 0.2% larger. In the measured cell, the relaxed fractional coordinates put every atom within 0.07 Å of its measured place."], "notes_on_the_results": {"notes": ["Relaxed AgCd₂GaS₄: space group Pmn2_1, 16 atoms in the primitive cell, 23.34 Å³ per atom, 4.72 g/cm³", "Neighbours: Ag has 4 S (1 at 2.57, 1 at 2.58 and 2 at 2.59 Å) [AgS₄ tetrahedron, angles 107 to 116°]. Cd has 4 S (1 at 2.52, 1 at 2.53 and 2 at 2.54 Å) [CdS₄ tetrahedron]. Ga has 4 S at 2.27 Å [GaS₄ tetrahedron]. S1 has 1 Ga at 2.27 Å, 2 Cd at 2.53 Å and 1 Ag at 2.57 Å. S2 has 1 Ga at 2.27 Å, 2 Cd at 2.52 Å and 1 Ag at 2.58 Å. S3 has 1 Ga at 2.27 Å, 2 Cd at 2.54 Å and 1 Ag at 2.59 Å. The shortest Ag–Cd distance is 3.93 Å and Cd–Ga 3.99 Å.", "Formation energy: −0.811 eV per atom, from fcc Ag (space group Fm-3m), hcp Cd (space group P6_3/mmc), α-Ga (space group Cmce) and orthorhombic S₈ (space group Fddd).", "Magnetism: no moments.", "r²SCAN had relaxed the crystal to 23.47 Å³ per atom.", "Band gap (r²SCAN0): 3.22 eV, direct, at Γ. On this structure r²SCAN's gap is 1.65 eV, and direct. r²SCAN0 is meant for wide gaps. In our tests, those that it put under 5 eV were 0.8 eV too wide on average."]}, "run_times": {"this_calculation": ["r²SCAN single point, 4 runs (16 atoms): from 16 s (3×3×3 k-mesh) to 37 s (96 k-points) on 4 vCPUs, summing to 1.8 min.", "r²SCAN relaxation (16 atoms, 36 k-points, 4 steps): 7 s on 16 vCPUs (AMD EPYC).", "r²SCAN0 relaxation (16 atoms, 3×3×3 k-mesh, 4 steps): 2.4 min on 16 vCPUs (Intel Xeon).", "r²SCAN single point with band energies (16 atoms, 36 k-points, bands at 66 k-points): 16 s on 16 vCPUs (AMD EPYC).", "r²SCAN single point with band energies (16 atoms, 36 k-points, bands at 4 k-points): 20 s on 4 vCPUs (AMD EPYC).", "r²SCAN0 single point (16 atoms, 36 k-points): 32 s on 16 vCPUs (AMD EPYC).", "Together these used 61 vCPU-minutes."]}}